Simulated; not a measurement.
{"title": "BCl₃(g) + H* → BCl₂* + HCl(g), at a surface Si atom on H-covered Si(110)", "sort": "exchange with a surface group", "process": "epitaxy on Si from the vapour, or its doping, pretreatment or contamination", "equation": "BCl₃(g) + H* → BCl₂* + HCl(g)", "surface": "H-covered Si(110): unreconstructed. Each dangling bond bears H. The site is a surface Si atom. In the equation, * marks a group on the surface.", "molecules": ["boron trichloride"], "series": [{"series": "exchange with a surface group, as the reaction changes (crystal: Si; face: (110); cover of the other sites: H; at a surface Si atom)", "what_changes": "the reaction", "here": "BCl₃(g) + H* → BCl₂* + HCl(g)"}, {"series": "exchange with a surface group, as the face changes (reaction: BCl₃(g) + H* → BCl₂* + HCl(g); crystal: Si; cover of the other sites: H)", "what_changes": "the face", "here": "(110), at a surface Si atom"}, {"series": "exchange with a surface group, as the crystal changes (reaction: BCl₃(g) + H* → BCl₂* + HCl(g); face: (110); cover of the other sites: H)", "what_changes": "the crystal", "here": "Si, at a surface Si atom"}], "method": {"slab": "The slab has 5 atomic layers, and was built at the bulk's r²SCAN+rVV10 lattice constants. Its lowest layer is held, as is the underside's ending of H. The top's reconstruction and cover were chosen, and weren't tested against others. For this record DFT relaxed all but the 24 held atoms of the slab's 84 (Si₆₀H₂₄), in a periodic cell of 11.53 by 10.87 Å at 90° (1.25 nm²) that is 25 Å high.", "dft": "Plane-wave PAW DFT in our DFT code, with a cutoff of 510 eV (around which the plane waves fade out), a 2×2 mesh of k-points shifted from Γ by 0.5 and 0.5 of a step, Gaussian smearing of 0.02 eV and a dipole correction. Each gas is one molecule in a box, at the same cutoff. Structures were converged on r²SCAN+rVV10's own forces, to 0.03 eV/Å unless a doubt says otherwise, by our optimiser, in which a learned potential only chooses the next point. Each energy is then a single point with a search for lower electronic states, magnetic ones included. The values in HSE06-D3(BJ), rev-vdW-DF2, RPBE and ωB97M-V are such single points on r²SCAN+rVV10's structures, and not those methods' own minima or saddles. RPBE has no dispersion term, so can put a state that dispersion binds, as it does a large adsorbed molecule, far too high.", "search": "Paths were searched with the potential PET-MAD (PET-MAD-S 1.6, learned from r²SCAN without spin), with D3(BJ) added. From 1 choice of reacting atoms it relaxed 96 poses with the bonds half made, tried to climb from 2 of them to saddles, and drove the bonds from 10 other starts, and found 12 paths, repeats included. One of the lowest paths was then tried in DFT. Each saddle has a negative curvature in DFT, and was followed down on both sides. A lower path, or another reaction altogether, may exist. Any barrier between the gas and the path's start wasn't searched for in DFT.", "clusters": "A value “on a cluster” is the slab's in ωB97M-V, plus the named method's less ωB97M-V's on H10BCl3Si4, which is cut from each structure around the reacting atoms, with H on its 7 cut bonds. A gas is its own cluster. Those runs are our DFT code's, all-electron and scalar-relativistic, with the functionals in x2c-TZVPPall with added diffuse functions, and with no counterpoise correction. CCSD(T) is on restricted Hartree–Fock orbitals, with a frozen core and frozen natural orbitals, in x2c-TZVPPall, and MP2 adds the step to x2c-QZVPPall with diffuse functions, without extrapolating. Whatever the cluster leaves out, such as most of a molecule's binding by dispersion, stays the hybrid's. As a test of the cut, the change from r²SCAN+rVV10 to ωB97M-V in the barrier differs by 0.02 eV between cluster and slab, or 1% of that value.", "zero_point_terms": "They are harmonic, from the vibrations of 11 atoms at and around the reacting bonds, with all the others held. Each is for r²SCAN+rVV10's own states, and needn't suit a method whose value is between others.", "warnings": "The optimiser's points go through the program's interface for dynamics, which can warn of a trajectory's energy whenever the search jumps to an unrelated structure. A real change of electronic state at a given structure shows against its single point, and is then listed as a doubt."}, "known_errors": ["This sort of step hasn't been checked against measurements. Where 17 of our saddles' energies from the gas were set against experiments, mostly for small molecules on silicon and metals, r²SCAN+rVV10 was off by 0.38 eV on average (70% of their mean size), and too low in 16. On the same structures the error was 0.30 eV (55%) in rev-vdW-DF2, 0.28 eV (51%) in RPBE.", "In 94 random steps of this kind, a second search with two to four times the tries found a path more than 0.1 eV lower, or one with no barrier, in 6, where barriers averaged 1.0 eV. Six slower ones hadn't ended, and neither search can find a mechanism that wasn't among its routes.", "On our structures, mostly of non-metals, VASP's single points repeated 133 of r²SCAN+rVV10's barriers to 0.008 eV on average (1% of their mean size), and 159 reaction energies to 0.012 eV (1%). A finer k-mesh moved such values by under 0.01 eV on average (under 1%), and by 0.17 eV at most.", "Energies are electronic ones, extrapolated to no smearing, with no zero-point, thermal or entropy terms and no spin–orbit coupling. They hold for this slab and coverage, and the slab's size wasn't varied for this case."], "reacting_bonds": {"site_and_mechanism": "the two bonds swap partners", "bonds_to_form": ["B85–Si5", "Cl86–H83"], "bonds_to_break": ["Si5–H83"], "bonds_free_to_break_or_stay": ["B85–Cl86"]}, "outcome": "One saddle was found on the path.", "values": [{"quantity": "barrier", "definition": "The energy of the saddle less that of the path's start.", "eV": {"r²SCAN+rVV10": 1.92, "CCSD(T) on a cluster": 2.21, "HSE06-D3(BJ)": 1.91, "rev-vdW-DF2": 1.82, "RPBE": 2.2, "ωB97M-V": 2.24}, "agreement": "The slab's 4 methods with dispersion span 0.42 eV, or 22% of r²SCAN+rVV10's value.", "zero_point_term_to_add_eV": {"r²SCAN+rVV10": -0.08}}, {"quantity": "saddle's energy from the gas", "definition": "The energy of the saddle less that of the reactants apart. It's negative where the saddle lies below the gas's level.", "eV": {"r²SCAN+rVV10": 1.65, "CCSD(T) on a cluster": 1.89, "HSE06-D3(BJ)": 1.55, "rev-vdW-DF2": 1.55, "RPBE": 2.34, "ωB97M-V": 1.91}, "agreement": "The slab's 4 methods with dispersion agree on the sign, and span 0.36 eV, or 22% of r²SCAN+rVV10's value. RPBE, without dispersion, has the same sign as r²SCAN+rVV10.", "zero_point_term_to_add_eV": {"r²SCAN+rVV10": -0.06}}, {"quantity": "reverse barrier", "definition": "The energy of the saddle less that of the path's end.", "eV": {"r²SCAN+rVV10": 0.95, "CCSD(T) on a cluster": 1.3, "HSE06-D3(BJ)": 1.04, "rev-vdW-DF2": 0.91, "RPBE": 1.16, "ωB97M-V": 1.26}, "agreement": "The slab's 4 methods with dispersion span 0.35 eV, or 37% of r²SCAN+rVV10's value.", "zero_point_term_to_add_eV": {"r²SCAN+rVV10": -0.05}}, {"quantity": "largest rise", "definition": "Each method's own largest rise from one state to a later one, between the reactants and the products, among the states that it calculated. In r²SCAN+rVV10 it's from the path's start to the saddle.", "eV": {"r²SCAN+rVV10": 1.92, "CCSD(T) on a cluster": 2.21, "HSE06-D3(BJ)": 1.91, "rev-vdW-DF2": 1.82, "RPBE": 2.34, "ωB97M-V": 2.24}, "agreement": "The slab's 4 methods with dispersion span 0.42 eV, or 22% of r²SCAN+rVV10's value.", "zero_point_term_to_add_eV": {"r²SCAN+rVV10": -0.08}}, {"quantity": "adsorption energy", "definition": "The energy of the path's start less that of the reactants apart. It's negative where the gas binds, before it reacts. Only places near the reacting sites were searched.", "eV": {"r²SCAN+rVV10": -0.27, "CCSD(T) on a cluster": -0.32, "HSE06-D3(BJ)": -0.36, "rev-vdW-DF2": -0.28, "RPBE": 0.15, "ωB97M-V": -0.33}, "agreement": "The slab's 4 methods with dispersion agree on the sign, and span 0.09 eV, or 33% of r²SCAN+rVV10's value. RPBE, without dispersion, has the opposite sign to r²SCAN+rVV10.", "zero_point_term_to_add_eV": {"r²SCAN+rVV10": 0.01}}, {"quantity": "reaction energy", "definition": "The energy of the products apart less that of the reactants apart. It's negative where the step releases energy. The surface after was relaxed from this path's end, and may not be in its lowest form.", "eV": {"r²SCAN+rVV10": 0.84, "CCSD(T) on a cluster": 0.75, "HSE06-D3(BJ)": 0.69, "rev-vdW-DF2": 0.79, "RPBE": 1.14, "ωB97M-V": 0.8}, "agreement": "The slab's 4 methods with dispersion agree on the sign, and span 0.15 eV, or 18% of r²SCAN+rVV10's value. RPBE, without dispersion, has the same sign as r²SCAN+rVV10.", "zero_point_term_to_add_eV": {"r²SCAN+rVV10": -0.04}}, {"quantity": "reaction energy before anything leaves", "definition": "The energy of the path's end less that of the reactants apart.", "eV": {"r²SCAN+rVV10": 0.69, "CCSD(T) on a cluster": 0.59, "HSE06-D3(BJ)": 0.51, "rev-vdW-DF2": 0.63, "RPBE": 1.18, "ωB97M-V": 0.65}, "agreement": "The slab's 4 methods with dispersion agree on the sign, and span 0.18 eV, or 26% of r²SCAN+rVV10's value. RPBE, without dispersion, has the same sign as r²SCAN+rVV10.", "zero_point_term_to_add_eV": {"r²SCAN+rVV10": -0.02}}, {"quantity": "desorption energy of what leaves", "definition": "The energy of the products apart less that of the path's end. It includes the surface's relaxation afterwards, and no barrier to it was searched for.", "eV": {"r²SCAN+rVV10": 0.15, "CCSD(T) on a cluster": 0.16, "HSE06-D3(BJ)": 0.19, "rev-vdW-DF2": 0.15, "RPBE": -0.04, "ωB97M-V": 0.16}, "agreement": "The slab's 4 methods with dispersion agree on the sign, and span 0.04 eV, or 27% of r²SCAN+rVV10's value. RPBE, without dispersion, has the opposite sign to r²SCAN+rVV10.", "zero_point_term_to_add_eV": {"r²SCAN+rVV10": -0.03}}], "rate_constants": {"about": "log₁₀ of rates in s⁻¹ over one saddle at one site, by harmonic transition-state theory. Each takes its method's energies, and r²SCAN+rVV10's quantum vibrations of the atoms that the zero-point terms cover, with those under 50 cm⁻¹ raised to that. The spread is that of the methods with dispersion. It isn't the whole error, since tunnelling, other paths, anharmonic motion and the other atoms' entropy are left out. None is given where a barrier is too low for the theory, or from a molecule that the method binds by under 3kT. They haven't been checked against measurements, and aren't rates of growth or etching.", "tables": [{"of": "From the gas over the saddle. It's for a free site and an ideal gas at 1 Torr, and holds while adsorbed molecules mostly desorb again. None is given where they would mostly fill the site.", "rates": [{"celsius": 400, "log10_per_second": {"r²SCAN+rVV10": -10.4, "CCSD(T) on a cluster": -12.2, "HSE06-D3(BJ)": -9.7, "rev-vdW-DF2": -9.7, "RPBE": -15.6, "ωB97M-V": -12.4}, "spread_in_decades": 2.7}, {"celsius": 600, "log10_per_second": {"r²SCAN+rVV10": -7.4, "CCSD(T) on a cluster": -8.8, "HSE06-D3(BJ)": -6.9, "rev-vdW-DF2": -6.9, "RPBE": -11.5, "ωB97M-V": -8.9}, "spread_in_decades": 2.0}, {"celsius": 800, "log10_per_second": {"r²SCAN+rVV10": -5.5, "CCSD(T) on a cluster": -6.7, "HSE06-D3(BJ)": -5.1, "rev-vdW-DF2": -5.1, "RPBE": -8.8, "ωB97M-V": -6.8}, "spread_in_decades": 1.7}, {"celsius": 1000, "log10_per_second": {"r²SCAN+rVV10": -4.2, "CCSD(T) on a cluster": -5.1, "HSE06-D3(BJ)": -3.8, "rev-vdW-DF2": -3.8, "RPBE": -7.0, "ωB97M-V": -5.2}, "spread_in_decades": 1.4}]}, {"of": "From the path's start over the saddle. The molecule can desorb instead, so this doesn't rank gases by how readily they react.", "rates": [{"celsius": 400, "log10_per_second": {"r²SCAN+rVV10": -1.7, "CCSD(T) on a cluster": -3.9, "HSE06-D3(BJ)": -1.6, "rev-vdW-DF2": -1.0, "RPBE": null, "ωB97M-V": -4.1}, "spread_in_decades": 3.1}, {"celsius": 600, "log10_per_second": {"r²SCAN+rVV10": 1.5, "CCSD(T) on a cluster": -0.1, "HSE06-D3(BJ)": 1.6, "rev-vdW-DF2": 2.1, "RPBE": null, "ωB97M-V": -0.3}, "spread_in_decades": 2.4}, {"celsius": 800, "log10_per_second": {"r²SCAN+rVV10": null, "CCSD(T) on a cluster": 2.2, "HSE06-D3(BJ)": 3.6, "rev-vdW-DF2": null, "RPBE": null, "ωB97M-V": 2.0}}, {"celsius": 1000, "log10_per_second": {"r²SCAN+rVV10": null, "CCSD(T) on a cluster": null, "HSE06-D3(BJ)": 5.0, "rev-vdW-DF2": null, "RPBE": null, "ωB97M-V": null}}]}]}, "states": {"about": "All of these are r²SCAN+rVV10's, unless a key names another method. An atom's number is its place in the cell, and a bonded neighbour is any atom within about 1.3 times the sum of the covalent radii, which at a saddle can be a mere contact. Energies count from the surface before the step, with any arriving gas far away. An imaginary wavenumber is from DFT's curvature along a direction that the optimiser's model gave, so its size is a lower limit. Stiff vibrations are the harmonic ones above 1300 cm⁻¹, of the atoms around the reacting bonds alone. Bader's charges are left out where their basins were doubtful, and on a slab with covalent bonds between like atoms, where their signs can mislead. Löwdin's are on another scale, and are too positive by the electrons that their orbitals miss, as their mean shows. A slab's gap and edges are those of the whole thin slab at its k-points, surface states and underside included, so they aren't the material's own. Those points omit Γ, so they can overstate even the slab's gap, and serve only to compare states. Where a molecule has no bound empty level, its LUMO is a state of its box. The dipole is the whole cell's, and is positive where its positive end is on top.", "in_order": [{"state": "the surface before the step", "is": "a minimum", "lengths_Å": {"Si5–H83": 1.5}, "stiff_vibrations_per_cm": [2146, 2147, 2152], "bonded_neighbours_Å": {"Si5": "H83 1.50, Si2 2.34, Si3 2.34, Si17 2.35", "H83": "Si5 1.50"}, "loewdin_charges_e": {"Si5": 0.14, "H83": -0.05, "mean of all atoms": 0.04}, "gap_eV": {"r²SCAN+rVV10": 2.07, "HSE06-D3(BJ)": 2.5}, "band_edges_from_the_vacuum_eV": {"r²SCAN+rVV10": {"highest_filled": -5.29, "lowest_empty": -3.23}, "HSE06-D3(BJ)": {"highest_filled": -5.52, "lowest_empty": -3.02}}, "dipole_e_Å": 0.0}, {"state": "the arriving gas", "is": "a molecule of BCl₃", "lengths_Å": {"B85–Cl86": 1.74}, "bonded_neighbours_Å": {"B85": "Cl86 1.74, Cl87 1.74, Cl88 1.74", "Cl86": "B85 1.74"}, "loewdin_charges_e": {"B85": 0.2, "Cl86": 0.01, "mean of all atoms": 0.06}, "homo_lumo_gap_eV": {"r²SCAN+rVV10": 5.6, "HSE06-D3(BJ)": 6.52}}, {"state": "the path's start", "is": "a minimum", "energy_eV": -0.27, "lengths_Å": {"B85–Si5": 3.84, "Cl86–H83": 3.08, "Si5–H83": 1.49, "B85–Cl86": 1.74}, "stiff_vibrations_per_cm": [2152, 2154, 2158], "bonded_neighbours_Å": {"Si5": "H83 1.49, Si2 2.34, Si3 2.34, Si17 2.35", "H83": "Si5 1.49", "B85": "Cl86 1.74, Cl87 1.74, Cl88 1.74", "Cl86": "B85 1.74"}, "loewdin_charges_e": {"Si5": 0.14, "H83": -0.07, "B85": 0.18, "Cl86": 0.01, "mean of all atoms": 0.04}, "gap_eV": {"r²SCAN+rVV10": 2.07, "HSE06-D3(BJ)": 2.5}, "dipole_e_Å": -0.01}, {"state": "the saddle", "is": "a saddle", "energy_eV": 1.65, "lengths_Å": {"B85–Si5": 2.21, "Cl86–H83": 1.56, "Si5–H83": 2.0, "B85–Cl86": 2.33}, "angles_deg": {"H83–Si5–B85": 40, "Cl86–B85–Si5": 103, "Si5–H83–Cl86": 170, "B85–Cl86–H83": 38}, "imaginary_wavenumber_per_cm": 741, "stiff_vibrations_per_cm": [1410, 2181, 2184], "bonded_neighbours_Å": {"Si5": "B85 2.21, Si2 2.35, Si3 2.36, Si17 2.42", "H83": "B85 1.46, Cl86 1.56", "B85": "H83 1.46, Cl87 1.75, Cl88 1.77, Cl86 2.33, Si5 2.21", "Cl86": "H83 1.56, B85 2.33"}, "loewdin_charges_e": {"Si5": 0.15, "H83": 0.21, "B85": -0.02, "Cl86": -0.19, "mean of all atoms": 0.04}, "gap_eV": {"r²SCAN+rVV10": 2.04, "HSE06-D3(BJ)": 2.47}, "dipole_e_Å": -0.32}, {"state": "the path's end", "is": "a minimum", "energy_eV": 0.69, "lengths_Å": {"B85–Si5": 2.02, "Cl86–H83": 1.28, "Si5–H83": 4.94, "B85–Cl86": 4.6}, "stiff_vibrations_per_cm": [2161, 2164, 2893], "bonded_neighbours_Å": {"Si5": "B85 2.02, Si2 2.36, Si3 2.36, Si17 2.38", "H83": "Cl86 1.28", "B85": "Cl88 1.75, Cl87 1.76, Si5 2.02", "Cl86": "H83 1.28"}, "loewdin_charges_e": {"Si5": 0.12, "H83": 0.26, "B85": -0.01, "Cl86": -0.19, "mean of all atoms": 0.04}, "gap_eV": {"r²SCAN+rVV10": 1.93, "HSE06-D3(BJ)": 2.39}, "dipole_e_Å": -0.16}, {"state": "the surface after the step", "is": "a minimum", "lengths_Å": {"B85–Si5": 2.03}, "stiff_vibrations_per_cm": [2162, 2166], "bonded_neighbours_Å": {"Si5": "B85 2.03, Si2 2.35, Si3 2.36, Si17 2.38", "B85": "Cl87 1.74, Cl88 1.76, Si5 2.03"}, "loewdin_charges_e": {"Si5": 0.12, "B85": 0.0, "mean of all atoms": 0.04}, "gap_eV": {"r²SCAN+rVV10": 1.98, "HSE06-D3(BJ)": 2.43}, "band_edges_from_the_vacuum_eV": {"r²SCAN+rVV10": {"highest_filled": -5.42, "lowest_empty": -3.44}, "HSE06-D3(BJ)": {"highest_filled": -5.66, "lowest_empty": -3.23}}, "dipole_e_Å": -0.09}, {"state": "the leaving gas", "is": "a molecule of HCl", "lengths_Å": {"Cl86–H83": 1.28}, "stiff_vibrations_per_cm": [2972], "bonded_neighbours_Å": {"H83": "Cl86 1.28", "Cl86": "H83 1.28"}, "loewdin_charges_e": {"H83": 0.28, "Cl86": -0.19, "mean of all atoms": 0.05}, "homo_lumo_gap_eV": {"r²SCAN+rVV10": 7.77, "HSE06-D3(BJ)": 8.29}}]}, "structures": {"about": "Positions in Å of the reacting groups and the atoms that hold them, with the vacuum along +z. The slab is periodic in its plane, so two bonded atoms may be printed a cell apart. The minima and saddles are r²SCAN+rVV10's.", "the path's start": "Si2 3.84 1.36 14.88; Si3 7.69 1.37 14.89; Si5 5.76 2.71 14.86; Si17 5.76 4.08 12.96; H83 5.75 3.62 16.05; B85 5.94 3.19 18.67; Cl86 4.66 4.36 18.83; Cl87 7.60 3.71 18.60; Cl88 5.56 1.49 18.61", "the saddle": "Si2 3.79 1.30 14.87; Si3 7.76 1.32 14.87; Si5 5.76 2.57 15.01; Si17 5.77 4.06 13.11; H83 4.95 3.53 16.56; B85 6.07 2.84 17.17; Cl86 4.18 4.05 17.81; Cl87 7.42 3.83 17.72; Cl88 5.78 1.28 17.95", "the path's end": "Si2 3.83 1.32 14.85; Si3 7.70 1.32 14.86; Si5 5.76 2.66 14.95; Si17 5.77 4.09 13.05; H83 3.38 5.14 18.49; B85 5.74 3.24 16.89; Cl86 2.15 5.48 18.68; Cl87 5.77 4.86 17.57; Cl88 5.69 1.92 18.05"}, "run_times": ["relaxations with the learned potential PET-MAD and D3(BJ) (84 atoms): 15 s on 8 vCPUs (Intel Xeon).", "search for the step's paths with the learned potential PET-MAD and D3(BJ) (88 atoms): 392 s on 16 vCPUs (Intel Xeon).", "r²SCAN+rVV10 relaxation in our DFT code, with the learned potential PET-MAD choosing the steps, 3 runs (84 to 88 atoms): 29 to 52 s each on 16 vCPUs (AMD EPYC).", "r²SCAN+rVV10 single point in our DFT code, with a search for lower electronic states, 6 runs (84 to 88 atoms): 43 to 107 s each on 16 vCPUs (AMD EPYC).", "r²SCAN+rVV10 relaxation of a molecule in our DFT code, with the learned potential PET-MAD choosing the steps, 2 runs (2 to 4 atoms): 14 to 19 s each on 8 vCPUs (AMD EPYC).", "r²SCAN+rVV10 single point of a molecule in our DFT code, with a search for lower electronic states, 2 runs (2 to 4 atoms): 11 to 15 s each on 8 vCPUs (AMD EPYC).", "r²SCAN+rVV10 search for saddles and their ends in our DFT code, with the learned potential PET-MAD choosing the steps (88 atoms): 409 s on 16 vCPUs (AMD EPYC).", "rev-vdW-DF2 single point of a molecule in our DFT code, with a search for lower electronic states, 2 runs (2 to 4 atoms): 10 to 17 s each on 8 vCPUs (AMD EPYC).", "RPBE single point of a molecule in our DFT code, with a search for lower electronic states, 2 runs (2 to 4 atoms): 6 to 9 s each on 8 vCPUs (AMD EPYC).", "HSE06-D3(BJ) single point of a molecule in our DFT code, with a search for lower electronic states, 2 runs (2 to 4 atoms): 10 to 21 s each on 8 vCPUs (AMD EPYC).", "ωB97M-V single point of a molecule in our DFT code, with a search for lower electronic states, 2 runs (2 to 4 atoms): 26 to 33 s each on 8 vCPUs (AMD EPYC).", "rev-vdW-DF2 single point in our DFT code, with a search for lower electronic states (84 atoms): 37 s on 16 vCPUs (AMD EPYC).", "RPBE single point in our DFT code, with a search for lower electronic states (84 atoms): 26 s on 16 vCPUs (AMD EPYC).", "HSE06-D3(BJ) single point in our DFT code, with a search for lower electronic states (84 atoms): 14 s on one H200.", "ωB97M-V single point in our DFT code, with a search for lower electronic states (84 atoms): 33 s on one H200.", "rev-vdW-DF2 single points on 4 structures in our DFT code, with a search for lower electronic states (88 atoms): 340 s on 16 vCPUs (Intel Xeon).", "RPBE single points on 4 structures in our DFT code, with a search for lower electronic states (88 atoms): 110 s on 16 vCPUs (AMD EPYC).", "HSE06-D3(BJ) single points on 4 structures in our DFT code, with a search for lower electronic states (88 atoms): 54 s on one H200.", "ωB97M-V single points on 4 structures in our DFT code, with a search for lower electronic states (88 atoms): 135 s on one H200.", "r²SCAN+rVV10 force constants by finite differences in our DFT code, 5 runs (84 to 88 atoms): 274 to 492 s each on 16 vCPUs (AMD EPYC).", "r²SCAN+rVV10 force constants by finite differences in our DFT code, 2 runs (2 to 4 atoms): 21 to 60 s each on 8 vCPUs (AMD EPYC).", "single points of a molecule or a capped cluster in HSE06-D3(BJ), ωB97M-V, r²SCAN+rVV10, in a triple-zeta basis, in our DFT code, 7 runs (2 to 18 atoms): 3 to 13 s each on 8 vCPUs (AMD EPYC).", "CCSD(T) of a molecule or a capped cluster in a triple-zeta basis, with MP2 in a quadruple-zeta one, in our DFT code, 3 runs (2 to 14 atoms): 3 to 60 s each on 8 vCPUs (AMD EPYC).", "CCSD(T) of a molecule or a capped cluster in a triple-zeta basis, with MP2 in a quadruple-zeta one, in our DFT code, 4 runs (16 to 18 atoms): 52 to 86 s each on 16 vCPUs (AMD EPYC)."]}